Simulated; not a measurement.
{"formula": "Ba3Pt2In9", "space_group": "Immm", "property": "electric field gradients and quadrupole couplings", "method": {"name": "r²SCAN", "program": "dft", "known_error": "These runs use's own PAW data, which differ from the ground state's."}, "notes": ["The gradients are for atoms at rest. Vzz is the tensor's principal value of largest size. A coupling is the size of eQVzz/h, for the isotope's tabulated quadrupole moment Q (Stone, IAEA, INDC(NDS)-0833, 2021). A site's number counts its element's sites in the structure's order.", "Spin–orbit coupling is left out, which can move the gradients at and beside Pt and In. In our tests it moved some heavy elements' by next to nothing, and Bi's in Bi₂Se₃ by over half.", "We haven't compared a gradient at Pt with measurement, so the known error doesn't cover it."], "caution": "Some of these results are doubtful; see the notes after them.", "structure": {"cell": {"a": 4.819, "b": 11.539, "c": 13.892}, "sites": [["Ba", "2a", 0, 0, 0], ["Ba", "4i", 0, 0, 0.3179], ["Pt", "4h", 0, 0.2353, 0.5], ["In", "2d", 0.5, 0, 0.5], ["In", "8l", 0, 0.2816, 0.1163], ["In", "8l", 0, 0.3595, 0.3314]], "relaxed_in": "r²SCAN", "starting_structure": "a calculated one from the Alexandria database"}, "values": {"sites": {"Ba1": {"Vzz_1e21_V_per_m2": -5.41, "asymmetry": 0.29, "isotope": "137Ba", "quadrupole_coupling_size_MHz": 30.9, "highest_NQR_line_MHz": 15.7}, "Ba2": {"Vzz_1e21_V_per_m2": 2.17, "asymmetry": 0.71, "isotope": "137Ba", "quadrupole_coupling_size_MHz": 12.4, "highest_NQR_line_MHz": 6.69}, "Pt": {"Vzz_1e21_V_per_m2": 11.5, "asymmetry": 0.23, "Vzz_axis": "along b"}, "In1": {"Vzz_1e21_V_per_m2": -12.0, "asymmetry": 0.92, "isotope": "115In", "quadrupole_coupling_size_MHz": 224, "highest_NQR_line_MHz": 34.6}, "In2": {"Vzz_1e21_V_per_m2": 5.23, "asymmetry": 0.98, "isotope": "115In", "quadrupole_coupling_size_MHz": 97.6, "highest_NQR_line_MHz": 14.9}, "In3": {"Vzz_1e21_V_per_m2": -10.6, "asymmetry": 0.78, "isotope": "115In", "quadrupole_coupling_size_MHz": 197, "highest_NQR_line_MHz": 31.2}}}, "ground_state": {"method": "r²SCAN", "program": "dft", "energy_above_hull_meV_per_atom": 92, "magnetic_order": "none"}, "notes_on_the_results": {"notes": ["By Löwdin's projections in the DFT code, Pt's d orbitals hold 9.13 electrons, and dxy + dx²−y² − (dxz + dyz)/2 − dz² is −0.12, with z along the axis of Vzz. These counts move charge from anions to cations, so they compare only between sites with like neighbours, and to about 0.03 electron. A positive imbalance makes Vzz more positive, but uneven p orbitals, which aren't counted, often outweigh it.", "The gradient at Pt is what is left of large parts that cancel.", "At Ba1, Ba2, In1, In2 and In3, a coarser mesh of k-points may change the gradient by up to a quarter, or by 0.04 × 10²¹ V/m² where it is small.", "Where the asymmetry is near 1, Vzz's sign and axis say little."]}, "run_times": {"this_property": ["r²SCAN single point with electric field gradients (14 atoms, 640 k-points): 81 s on 4 vCPUs (Intel Xeon).", "r²SCAN single point with electric field gradients on a coarser k-mesh as a check (14 atoms, 288 k-points): 42 s on 4 vCPUs (Intel Xeon).", "r²SCAN single point (14 atoms, 288 k-points): 25 s on 16 vCPUs (Intel Xeon).", "Together these used 15 vCPU-minutes."]}}